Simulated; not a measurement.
{"formula": "BaSnSb", "space_group": "P4/nmm", "property": "Mössbauer parameters", "of": {"nucleus": "121Sb"}, "method": {"name": "r²SCAN+rVV10", "program": "dft", "known_error": "In our tests its isomer shifts missed 16 measured ones by 0.5 mm/s on average, and its quadrupole couplings missed 83 measured ones of various elements, three of them Sb's, by 10% in the median."}, "notes": ["The parameters are for atoms at rest. Velocities are for the γ ray of 37.13 keV. The coupling is eQVzz, for the ground level's tabulated quadrupole moment Q of −543 mb (Stone, IAEA, INDC(NDS)-0833, 2021).", "The isomer shift is against InSb, from the density at the nucleus by a straight line that is fitted to the measured shifts of 16 sites. In our tests that line put InSb itself at +0.47 mm/s, and not at zero. How well it ranks similar crystals hasn't been tested.", "Spin–orbit coupling is left out, which can move the gradients at and beside Sn and Sb. In our tests it moved some heavy elements' by next to nothing, and Bi's in Bi₂Se₃ by over half."], "structure": {"origin_choice": 2, "cell": {"a": 4.872, "c": 9.696}, "sites": [["Ba", "2c", 0.25, 0.25, 0.1906], ["Sn", "2c", 0.25, 0.25, 0.5494], ["Sb", "2c", 0.25, 0.25, 0.8316]], "relaxed_in": "r²SCAN+rVV10", "starting_structure": "a guess, made by putting other elements into a structure that a learned potential had relaxed, and scaling its cell"}, "values": {"sites": {"Sb": {"isomer_shift_mm_per_s": 0.22, "quadrupole_coupling_mm_per_s": -9.82, "Vzz_1e21_V_per_m2": 22.4, "asymmetry": 0, "Vzz_axis": "along c (towards a neighbouring Sn)"}}}, "ground_state": {"method": "r²SCAN+rVV10", "program": "dft", "energy_above_hull_meV_per_atom": 100, "magnetic_order": "none"}, "notes_on_the_results": {"notes": ["By Löwdin's projections, Sb's valence shell holds 1.54 s and 3.74 p electrons, of which the p orbital along the axis of Vzz holds 1.06 electrons, and the two across it 1.34 each on average. These counts move charge from anions to cations, so they compare only between sites with like neighbours, and to about 0.03 electron. In our tests such counts followed large changes of a gradient, but not always those of about 10%. In a few test crystals an s electron was worth about −19 mm/s of shift, and a p electron +1."]}, "run_times": {"this_property": ["r²SCAN+rVV10 single point with electric field gradients (6 atoms, 1,728 k-points): 11 s on 16 vCPUs (AMD EPYC).", "r²SCAN+rVV10 single point with electric field gradients (6 atoms, 810 k-points): 16 s on 4 vCPUs (AMD EPYC).", "r²SCAN+rVV10 single point (6 atoms, 384 k-points): 16 s on 4 vCPUs (AMD EPYC).", "Together these used 5.1 vCPU-minutes."]}}